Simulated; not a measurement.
{"formula": "KCa2Ta3O10", "space_group": "P4/mmm", "property": "effective masses", "method": {"name": "r²SCAN without spin–orbit coupling or phonons, as the bare bands' conductivity masses, averaged over each edge's carriers at 300 K", "program": "The DFT code and BoltzTraP2 26.3.1", "known_error": "We have no test on bands as narrow as its holes', whose masses depend strongly on the functional, and whose real carriers often hop as small polarons, while in our tests the electrons' masses of 12 semiconductors were 8% off HSE06's."}, "notes": ["A carrier's mass is the harmonic mean over directions.", "The distance to the next band is the least at one k-point, among the states within 0.1 eV of the edge.", "Spin–orbit coupling on its heavy atoms can change the masses markedly.", "Values are capped at 50 mₑ. A heavier mass is only rough, and the interpolation's noise can make it far too light.", "Coordinates of k are in the reciprocal axes of the conventional cell.", "The remaining notes are on the crystal's structure and ground state.", "The gap in r²SCAN is typically 20 to 30% too narrow, by our tests."], "caution": "Some of these results are doubtful; see the notes after them.", "values": {"electron_mass_mₑ": 0.44, "electron_masses_by_direction_mₑ": {"in the ab plane": 0.3, "along c": "over 50"}, "electron_density_of_states_mass_mₑ": 0.89, "effective_density_of_conduction_states_at_300_K_per_cm3": 2.1e+19, "conduction_bottom_at": "Γ", "distance_to_the_next_conduction_band_eV": 0.24, "hole_mass_mₑ": 3.4, "hole_masses_by_direction_mₑ": {"in the ab plane": 2.3, "along c": "over 50"}, "hole_density_of_states_mass_mₑ": 9.5, "effective_density_of_valence_states_at_300_K_per_cm3": 7.3e+20, "valence_top_at": "M", "distance_to_the_next_valence_band_eV": 0.0}, "structure": {"cell": {"a": 3.896, "c": 15.029}, "sites": [["K", "1a", 0, 0, 0], ["Ca", "2g", 0, 0, 0.3492], ["Ta", "1d", 0.5, 0.5, 0.5], ["Ta", "2h", 0.5, 0.5, 0.2168], ["O", "2e", 0, 0.5, 0.5], ["O", "2h", 0.5, 0.5, 0.0985], ["O", "2h", 0.5, 0.5, 0.3701], ["O", "4i", 0, 0.5, 0.2454]], "relaxed_in": "r²SCAN", "starting_structure": "a guess, made by putting other elements into a known structure and scaling its cell"}, "ground_state": {"method": "r²SCAN", "program": "dft", "energy_above_hull_meV_per_atom": 71, "magnetic_order": "none"}, "notes_on_the_results": {"notes": ["Electrons, whose edge lies at Γ: 0.30 mₑ in the ab plane and over 100000 along c, with a harmonic mean of 0.44. Their density-of-states mass, with all bands and valleys, is 0.89 mₑ. At the edge's own wavevector, the next band lies 0.27 eV higher. Among the states within 0.1 eV of the edge, that vertical distance falls to about 0.24 eV.", "Holes, whose edge lies at M: 2.33 mₑ in the ab plane and 58 along c, with a harmonic mean of 3.43. Their density-of-states mass, with all bands and valleys, is 9.48 mₑ. Two bands meet at the edge, to within 5 meV.", "With spin–orbit coupling the conduction bottom is at a point near k = (0, 0, 0.42), so the electrons' masses may differ from these.", "The remaining notes are on the crystal's structure and ground state.", "Another structure of this formula, one from the Materials Project in space group Amm2, lies 8 meV per atom below the crystal."]}, "run_times": {"this_property": ["r²SCAN single point with band energies, 2 runs (16 atoms, 36 k-points): 14 s (bands at 1 k-point) and 17 s (bands at 40 k-points) on 4 vCPUs (Intel Xeon).", "r²SCAN single point with band energies, 5 runs (16 atoms, 36 k-points): from 11 s (bands at 252 k-points) to 27 s (bands at 320 k-points) on 16 vCPUs, summing to 93 s.", "BoltzTraP2, band interpolation and Boltzmann transport (16 atoms, 8 bands, 575 irreducible k-points): 18 s on 4 vCPUs (Intel Xeon).", "Together these used 28 vCPU-minutes."]}}